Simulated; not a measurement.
{"formula": "Sc6MgAl", "space_group": "P4/mmm", "property": "relaxed structure and formation energy", "method": {"name": "r²SCAN", "program": "dft", "known_error": "On alloys and other crystals with few anions or none in our tests, it missed measured formation enthalpies by 0.05 eV per atom and volumes by 1.5% on average. Its competing phases and elements may have used any of our builds. Put on one zero, their energies agreed within 0.13 meV per atom in nine of ten, but about one magnetic run in fifty ended in another state."}, "notes": ["A learned potential took the relaxation's first steps, and DFT finished it. No distortion of lower symmetry was looked for, except any that an order of spins or orbitals brings, so the crystal may be unstable against one.", "The hull is built from a list of measured and predicted phases of these elements, in the same method. Most of those were relaxed by a learned potential and then loosely by DFT, which in a few left the potential's cell as it was.", "In our tests the cohesive energies of 22 transition metals missed by 0.4 eV per atom on average, and a compound carries its elements' errors in proportion.", "The states at the Fermi level are averaged over about 0.1 eV.", "A label such as Sc1 counts that element's sites, in the structure's order.", "The formation energy is relative to hcp Sc (ferromagnetic in r²SCAN, unlike the real metal; the moments lower that metal by about 40 meV per Sc atom), hcp Mg and fcc Al.", "Our list of phases has no other structure of this formula, so none was compared.", "r²SCAN can give a metal moments that are too large, or that the real one lacks, and can choose the wrong order."], "structure": {"cell": {"a": 4.5, "c": 9.132}, "sites": [["Sc", "1a", 0, 0, 0], ["Sc", "1b", 0, 0, 0.5], ["Sc", "4i", 0, 0.5, 0.2615], ["Mg", "1c", 0.5, 0.5, 0], ["Al", "1d", 0.5, 0.5, 0.5]], "relaxed_in": "r²SCAN", "before_relaxation": {"source": "a calculated one from the Alexandria database", "space_group": "P4/mmm", "cell": {"a": 4.493, "c": 9.027}, "sites": [["Sc", "1a", 0, 0, 0], ["Sc", "1b", 0, 0, 0.5], ["Sc", "4i", 0, 0.5, 0.2614], ["Mg", "1c", 0.5, 0.5, 0], ["Al", "1d", 0.5, 0.5, 0.5]]}}, "values": {"formation_energy_eV_per_atom": -0.11, "energy_above_hull_meV_per_atom": 48, "cohesive_energy_eV_per_atom": 3.79, "band_gap_eV": 0.0, "states_at_fermi_level_per_eV_per_atom": 1.0, "unenhanced_sommerfeld_coefficient_mJ_per_K2_per_mol_of_atoms": 2.36, "density_g_per_cm3": 2.88, "volume_Å3_per_atom": 23.12, "magnetic_order": "ferromagnetic", "kind_of_order_is_decided_in_this_method": true, "net_moment_μB_per_formula_unit": 3.54, "dimensions_of_bonding": 3, "is_polar": false, "nearest_neighbours_Å": {"Sc–Al": 3.13, "Sc–Sc": 3.13, "Sc–Mg": 3.18}, "neighbours": {"Sc1": "4 Mg at 3.18 Å and 8 Sc at 3.28 Å [cuboctahedron]", "Sc2": "8 Sc at 3.13 Å and 4 Al at 3.18 Å [cuboctahedron]", "Sc3": "8 Sc (2 at 3.13, 4 at 3.18 and 2 at 3.28 Å), 2 Al at 3.13 Å and 2 Mg at 3.28 Å [cuboctahedron]", "Mg": "12 Sc (4 at 3.18 and 8 at 3.28 Å) [cuboctahedron]", "Al": "12 Sc (8 at 3.13 and 4 at 3.18 Å) [cuboctahedron]"}, "lowest_mixture_of_other_formulas": [{"formula": "Sc3Al", "space_group": "P6_3/mmc", "share_of_atoms": 0.5, "formation_energy_eV_per_atom": -0.295, "structure_is_from": "the Materials Project"}, {"formula": "Sc4Mg3", "space_group": "I4/mmm", "share_of_atoms": 0.292, "formation_energy_eV_per_atom": -0.036, "structure_is_from": "Alexandria"}, {"formula": "Sc", "share_of_atoms": 0.208}], "energy_above_that_mixture_meV_per_atom": 48}, "run_times": {"relaxation_and_ground_state": ["The learned potential PET-MAD, first guess at the structure, which DFT may not use (8 atoms): 13 s on 4 vCPUs (AMD EPYC).", "r²SCAN single point, 16 runs (8 atoms): from 9 s (216 k-points, light settings) to 47 s (216 k-points, spin-polarised, light settings) on 4 vCPUs (AMD EPYC), summing to 7.1 min.", "r²SCAN single point, 6 runs (16 atoms, spin-polarised, light settings): from 19 s (108 k-points) to 66 s (147 k-points) on 16 vCPUs (AMD EPYC), summing to 3.6 min.", "r²SCAN relaxation, 3 runs (8 atoms, 192 k-points, spin-polarised): from 10 s (4 steps) to 11 s (2 steps) on 16 vCPUs (AMD EPYC), summing to 32 s.", "r²SCAN single point, 3 runs (8 atoms, 216 k-points, spin-polarised, light settings): 71 s to 1.8 min each on 4 vCPUs (AMD EPYC), summing to 4.2 min.", "r²SCAN single point with band energies (8 atoms, 486 k-points, bands at 126 k-points, spin-polarised): 14 s on 16 vCPUs (AMD EPYC).", "Together these used 1.9 vCPU-hours."]}}